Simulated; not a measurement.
{"formula": "YTl", "space_group": "Pm-3m", "property": "Bader charges", "method": {"name": "r²SCAN, with Bader's analysis of the density", "program": "our DFT code", "known_error": "In our tests on over 100 crystals, our DFT code's and VASP's mean charges of an element differed by 0.01 e in the median, and by about 0.3 e at most, in perchlorates, where our DFT code's match a calculation with all the electrons."}, "notes": ["A Bader charge is not an oxidation state: in a salt it's usually smaller, and in an alloy it also counts how the atoms share the space.", "Our own script averages the atoms' charges, and gives any maximum of the density on a bond between two like atoms of a non-metal or metalloid to those atoms.", "Electrons between the atoms, as in an electride, count as an atom's unless the density has a maximum there.", "The values leave out spin–orbit coupling.", "The remaining notes are on the crystal's structure and ground state.", "A real form can lie above another if it is made at high pressure or temperature. DFT can also misrank two forms, as r²SCAN puts rutile above anatase, and hcp Co above bcc."], "values": {"mean_charges_e": {"Y": 1.47, "Tl": -1.47}, "mean_basin_volumes_Å3": {"Y": 18.5, "Tl": 35.5}}, "structure": {"cell": {"a": 3.782}, "sites": [["Y", "1a", 0, 0, 0], ["Tl", "1b", 0.5, 0.5, 0.5]], "relaxed_in": "r²SCAN", "starting_structure": "a measured one from the Crystallography Open Database"}, "ground_state": {"method": "r²SCAN", "program": "our DFT code", "energy_above_hull_meV_per_atom": 30, "magnetic_order": "none"}, "notes_on_the_results": {"notes": ["The remaining notes are on the crystal's structure and ground state.", "The crystal lies 30 meV per atom above another structure of this formula, one built by analogy with a form of YAl, in space group Cmcm."]}, "run_times": {"this_property": ["Our DFT code, r²SCAN single point with Bader charges (2 atoms, 4,000 k-points): 4 s on 4 vCPUs (AMD EPYC)."]}}